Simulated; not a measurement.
{"subject": "Diffusion of one Ni adatom on W(110) under 1.5% of biaxial tension", "series": ["Adatoms on W(110) under 1.5% of biaxial tension, in which the adatom changes", "Ni adatoms on W(110), under strain, in which the biaxial strain changes"], "substrate": "The cell has W₆₄ and one adatom, in 11.12 × 11.12 Å at 109°, and is 22.2 Å high. It was cut from the bcc crystal (a = 3.162 Å in r²SCAN+rVV10), with close-packed rows along x, and its lowest 32 atoms are held. The clean slab was relaxed in each semilocal method, also from one random shake, which found nothing lower by over 0.02 eV. No other reconstruction was tried, whatever the real face does.", "method": {"r²SCAN+rVV10": "Plane-wave PAW in the DFT code, with a cutoff of 510 eV (the middle of a smooth one), 3 × 3 k-points centred on Γ, Gaussian smearing of 0.15 eV extrapolated to zero, and a dipole correction. Spin is collinear, with a free moment. Each site and saddle is converged to 0.03 eV/Å on DFT's own forces, and each saddle's DFT curvature along its path is negative or nearly zero, unless a doubt says otherwise. Forces had an SCF tolerance of 1e-6 eV an atom, which is looser than the default. Each energy had the default, and the program's search for lower electronic states.", "PBEsol": "Converged in the same way at its own lattice constant (-0.2%), with a cutoff of 420 eV. Its points began at r²SCAN+rVV10's, and it had no search of its own for other sites or paths.", "RPBE": "Converged in the same way at its own lattice constant (+1.1%), with a cutoff of 420 eV. Its points began at r²SCAN+rVV10's, and it had no search of its own for other sites or paths.", "search": "The learned potential PET-OMat-S v1.0.0, corrected to this case's 10 r²SCAN+rVV10 points, proposed the structures. From 6 unlike places it found 1 site and traced 2 paths between sites, and 2 exchanges with one surface atom, of which DFT followed the lowest if it came within about 0.6 eV of the hops. Every energy here is DFT's, but which sites a saddle joins, and the stability of each point in other directions, rest on that corrected potential. An exchange that DFT didn't follow can still end far below the adatom's lowest site.", "left_out": "The energies have no zero-point or thermal part, and no spin–orbit coupling. The cell is neutral, and the surface has no defects but those named."}, "known_errors": ["No measurement on a strained, capped, alloyed or partly covered metal was compared. Against 87 measured barriers on flat faces, mostly of metals, r²SCAN+rVV10's median error is 26% (0.08 eV), more often too high than too low, which misses our mark of 20%. Between cases that share an adatom or a substrate and differ by over 0.1 eV, it has the right order in 169 of 186 pairs, with a mean error of 47% of the mean difference. The measurements have errors too, and those of different laboratories sometimes differ severalfold. On the 67 that all three have, the median errors are 25% in r²SCAN+rVV10, 26% in PBEsol and 19% in RPBE.", "Against 26 measured adsorption energies of metal atoms, nearly all on metals, r²SCAN+rVV10's median error is 26% (0.53 eV; always guessing the measured median gives 15%), and it binds too strongly in 21. That misses our mark of 10%.", "A harder search from other starts, begun on another potential, was made for 24 random cases of this sort. It changed none of 31 barriers by over 0.03 eV, and 2 more had a value in only one of the searches. Rearranged structures are only met by chance, and it met one over 0.1 eV below the usual search's lowest in 1 of those cases. In one its lowest site was 1.6 eV (20%) higher.", "In 15 random cases on flat metals, two more layers with a finer k-mesh and more vacuum changed barriers by a mean of 0.01 eV (2% of their mean size) and at most 0.03 eV, and adsorption energies by a mean of 0.04 eV (1% or less of their mean size) and at most 0.14 eV. In 1 case the larger cell gave no barrier. In one more the two cells' lowest sites were unlike structures, 2.8 eV apart.", "In 11 random cases on flat metals, a wider cell changed barriers by a mean of 0.01 eV (3% of their mean size) and at most 0.07 eV, and adsorption energies by a mean of 0.04 eV (1% of their mean size) and at most 0.11 eV. In one more the two cells' lowest sites were unlike structures, 1.1 eV apart."], "meanings": "An adsorption energy is from the clean slab and the free atom, and is negative where the atom binds. A barrier for hopping is the highest saddle on the lowest route that was found from the adatom's lowest site to a copy of it, less that site's energy. A structure counts as rearranged, and not as a site, if an atom of the slab has left its place, or if the adatom lies over 2 Å below where it would touch the slab from above (by covalent radii).", "energies_eV": {"barrier for hopping, in the easiest direction": {"r²SCAN+rVV10": 0.486, "PBEsol": 0.501, "RPBE": 0.431}, "adsorption energy": {"r²SCAN+rVV10": -4.785, "PBEsol": -5.485, "RPBE": -4.369}}, "agreement_between_methods": ["The barrier for hopping spans 0.070 eV among these 3 methods, or 15% of their mean size.", "The adsorption energy spans 1.116 eV among these 3 methods, or 23% of their mean size.", "They agree on the sign of each energy that more than one of them gives."], "rates_per_second": {"about": "At 25, 100, 250 and 400 °C, for crossing one copy of that saddle from the site that its barrier counts from, by transition-state theory with no tunnelling or recrossing. Every method takes r²SCAN+rVV10's prefactors, which treat the adatom alone, on a held slab, as a quantum harmonic oscillator. The prefactors haven't been checked against measurements, and an error of 0.1 eV in a barrier changes a rate 49-fold at 25 °C and 5.6-fold at 400 °C.", "hopping, in the easiest direction": {"prefactor": "8.7e11, 8.7e11, 8.7e11, 8.7e11 (from vibrations of 0.9, 4.4 and 6.7 THz at the site, and 4.3 and 7.3 THz across the saddle)", "r²SCAN+rVV10": "5.3e3, 2.4e5, 1.8e7, 2.0e8", "PBEsol": "2.9e3, 1.5e5, 1.3e7, 1.5e8", "RPBE": "4.5e4, 1.3e6, 6.1e7, 5.2e8", "fastest_over_slowest": "15, 8.8, 4.7, 3.3"}}, "routes_in_r²SCAN+rVV10": {"barrier for hopping, in the easiest direction": "Routes of this height span the whole plane. On the corrected potential one of them has 1 move, of 2.8 Å, and advances by (-0.9, 2.6) Å."}, "sites_and_saddles_in_r²SCAN+rVV10": {"lowest site": {"place": "a long bridge (the lattice's own site)", "nearest_neighbours_A": "2 W at 2.39, 1 W at 2.80, 1 W at 2.81", "height_over_the_clean_slab's_outermost_atom_A": 1.73, "most_displaced_atom_of_the_slab": "W, by 0.07 Å", "adatom's_Bader_charge_e": -0.4, "adatom's_Hirshfeld_moment_muB": 0.39, "cell's_moment_muB": 0.61, "change_in_the_work_function_eV": -0.19, "atoms_around_the_adatom_A": "Ni 0.00 0.00 0.00; W 0.97 1.36 -1.71; W -0.96 -1.36 -1.71; W -1.83 1.29 -1.69; W 1.83 -1.30 -1.69; W 0.00 0.00 -3.85"}, "saddle of the hop": {"energy_over_the_lowest_site_eV": 0.486, "place": "a short bridge", "nearest_neighbours_A": "2 W at 2.34", "height_over_the_clean_slab's_outermost_atom_A": 1.83, "most_displaced_atom_of_the_slab": "W, by 0.07 Å", "adatom's_Bader_charge_e": -0.34, "adatom's_Hirshfeld_moment_muB": 0.0, "change_in_the_work_function_eV": -0.21, "adatom's_rough_share_of_the_motion_along_the_path": 0.98, "atoms_around_the_adatom_A": "Ni 0.00 0.00 0.00; W 0.47 -1.38 -1.83; W -0.47 1.38 -1.83; W -2.31 -1.30 -1.80; W 2.31 1.30 -1.80; W -3.24 1.32 -1.82; W 3.24 -1.32 -1.82; W -1.39 -0.01 -3.96; W 1.39 0.01 -3.96"}}, "clean_surface": {"work_function_eV": {"r²SCAN+rVV10": 4.92, "PBEsol": 4.86, "RPBE": 4.61}, "top_layer's_d_band_centre_from_the_Fermi_level_eV": {"r²SCAN+rVV10": {"W": 0.03}}}, "free_atom": {"moment_muB": {"r²SCAN+rVV10": 2.0, "PBEsol": 2.0, "RPBE": 2.0}}, "run_times": ["r²SCAN+rVV10 relaxation of a bulk metal in the DFT code (1 atoms): 9 s on 8 vCPUs (AMD EPYC).", "r²SCAN+rVV10 relaxation of a clean slab (64 atoms): 472 s on 16 vCPUs (AMD EPYC).", "search for sites and paths on the learned potential PET-OMat-S v1.0.0 (65 atoms): 78 s on 8 vCPUs (AMD EPYC).", "r²SCAN+rVV10 single points that steer the search in the DFT code, 3 runs (65 atoms): 12 to 18 s each on one H100.", "search for sites and paths on the learned potential PET-OMat-S v1.0.0, corrected to the DFT points so far, 3 runs (65 atoms): 98 to 186 s each on 8 vCPUs (Intel Xeon).", "r²SCAN+rVV10 points that settle a minimum, and its search for lower states, in the DFT code (65 atoms): 54 s on one H100.", "r²SCAN+rVV10 points that settle a saddle, and its search for lower states, in the DFT code (65 atoms): 53 s on one H100.", "r²SCAN+rVV10 single point of a clean slab, with the search for lower states, in the DFT code (64 atoms): 783 s on 16 vCPUs (AMD EPYC).", "r²SCAN+rVV10 states of a free atom in the DFT code (1 atoms): 150 s on 8 vCPUs (AMD EPYC).", "r²SCAN+rVV10 single points for the adatom's vibrations in the DFT code, 2 runs (65 atoms): 24 to 42 s each on one H100.", "PBEsol relaxation of a bulk metal in the DFT code (1 atoms): 8 s on 8 vCPUs (AMD EPYC).", "PBEsol relaxation of a clean slab, 2 runs (64 atoms): 21 to 381 s each on 16 vCPUs (AMD EPYC, Intel Xeon).", "PBEsol single point of a clean slab, with the search for lower states, in the DFT code (64 atoms): 325 s on 16 vCPUs (AMD EPYC).", "PBEsol states of a free atom in the DFT code (1 atoms): 58 s on 8 vCPUs (AMD EPYC).", "PBEsol points that settle a minimum, and its search for lower states, in the DFT code (65 atoms): 27 s on one H100.", "PBEsol points that settle a saddle, and its search for lower states, in the DFT code (65 atoms): 36 s on one H100.", "RPBE relaxation of a bulk metal in the DFT code (1 atoms): 7 s on 8 vCPUs (AMD EPYC).", "RPBE relaxation of a clean slab, 2 runs (64 atoms): 24 to 1,897 s each on 16 vCPUs (AMD EPYC, Intel Xeon).", "RPBE single point of a clean slab, with the search for lower states, in the DFT code (64 atoms): 338 s on 16 vCPUs (Intel Xeon 6975P-C).", "RPBE states of a free atom in the DFT code (1 atoms): 18 s on 8 vCPUs (AMD EPYC).", "RPBE points that settle a minimum, and its search for lower states, in the DFT code (65 atoms): 33 s on one H100.", "RPBE points that settle a saddle, and its search for lower states, in the DFT code (65 atoms): 50 s on one H100."]}